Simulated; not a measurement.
{"formula": "La3TaN4", "space_group": "Pmn2_1", "property": "magnetic ground state among collinear orders", "method": {"name": "r²SCAN", "program": "dft", "known_error": "On insulators without a U in our tests, it told rightly whether a magnet has a net moment or is an antiferromagnet in 124 of 135, missed measured ordered moments by 0.4 μB on average, and gave an order to 9 of 22 that really have none. Its competing phases and elements may have used any of our builds. Put on one zero, their energies agreed within 0.13 meV per atom in nine of ten, but about one magnetic run in fifty ended in another state."}, "notes": ["The moments are spins alone, and a site's is that within a sphere whose radius is about 0.4 of its atom's shortest bond.", "A label such as La1 counts that element's sites, in the structure's order.", "The values leave out spin–orbit coupling."], "caution": "Some of these results are doubtful; see the notes after them.", "values": {"magnetic_order": "antiferromagnetic", "kind_of_order_is_decided_in_this_method": true, "net_moment_μB_per_formula_unit": 0.0, "site_moments_μB": {"La1": [0.07, -0.07], "La2": [0.05, -0.05], "N1": [0.01, -0.01], "N2": [0.01, -0.01], "N3": [0.01, -0.01]}, "list_of_orders": [{"order": "the ground state's order (spins opposed in half of the La2–La2 pairs at 3.53 Å, half at 3.92 Å, none of the La1–La2 pairs at 4.05 Å, all at 4.09 Å, all of the La1–La1 pairs at 5.55 Å, all of the La2–La2 pairs at 5.55 Å and half at 6.79 Å)", "energy_meV_per_magnetic_atom": -24}, {"order": "spins opposed in half of the La2–La2 pairs at 3.53 Å, none at 3.92 Å, none of the La1–La2 pairs at 4.05 Å, none at 4.09 Å, all of the La1–La1 pairs at 5.55 Å, all of the La2–La2 pairs at 5.55 Å and all at 6.79 Å", "energy_meV_per_magnetic_atom": -21}, {"order": "spins opposed in half of the La2–La2 pairs at 3.53 Å, half at 3.92 Å, none of the La1–La2 pairs at 4.05 Å, none at 4.09 Å, all of the La1–La1 pairs at 5.55 Å, all of the La2–La2 pairs at 5.55 Å and half at 6.79 Å", "energy_meV_per_magnetic_atom": -19.8}, {"order": "parallel spins", "energy_meV_per_magnetic_atom": 0}]}, "structure": {"cell": {"a": 7.852, "b": 7.124, "c": 5.534}, "sites": [["La", "2a", 0, 0.1581, 0], ["La", "4b", 0.2496, 0.3467, 0.4978], ["Ta", "2a", 0, 0.8363, 0.5397], ["N", "2a", 0, 0.111, 0.4773], ["N", "2a", 0, 0.8337, 0.889], ["N", "4b", 0.2124, 0.7029, 0.4637]], "relaxed_in": "r²SCAN", "starting_structure": "a calculated one from the Alexandria database"}, "ground_state": {"method": "r²SCAN", "program": "dft", "energy_above_hull_meV_per_atom": 46}, "notes_on_the_results": {"notes": ["By their coarse meshes of k-points, the list's energies can be several meV off.", "Spins are opposed in half of the La2–La2 pairs at 3.53 Å and in half of the La1–La2 pairs at 3.64 Å. The pairs that N bridges at over 140° are La–N–La at 5.53 Å (161 to 166°), all opposed. Each spin is spread over several atoms or lies between them. The spin density's absolute value adds up to 1.37 μB per formula unit, and the moments within atomic spheres, without their signs, to 0.20. The state that counts as parallel spins has a net moment of 1.69 μB per formula unit.", "This is the lowest state found from 24 collinear starts. The list's distances and energies, per La, are from rougher runs with fewer k-points, on the structure relaxed from parallel spins. With the two compared states relaxed and with the full k-points, this state lies 25 meV per La below parallel spins. Most of the moment lies outside the spheres of the atoms that count as magnetic, so these energies aren't couplings between those atoms' spins. The list leaves out the starts that lost their opposed spins, or that were compared only on other k-points, and some higher states.", "The ground state's band edges weren't searched for again with spin–orbit coupling, so its gap with that may be too wide."]}}